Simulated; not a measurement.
{"formula": "CsI5", "space_group": "Cmcm", "property": "orbital make-up of the electronic states", "method": {"name": "r²SCAN+rVV10, with Löwdin's projections of the states", "program": "our DFT code", "known_error": "In our tests on 61 crystals, our DFT code and VASP agreed within 0.05 eV on a centre and 1 point on a share nine times in ten, but another choice of orbitals often changes a share by 10 to 60% of itself, and typically moves a centre by 0.1 eV, or by 0.3 for an early metal's d and 0.7 for a metal's p."}, "notes": ["Our DFT code projects the states on free atoms' orbitals, made orthogonal by Löwdin's method, and our own script averages over energy, so counts and shares are approximate.", "A shell's centre is the mean energy of the middle 80% of its filled states, over all its element's atoms, and its marks are the means around their 10% and 90% points. Its count includes its share of the bonds, so a formally empty shell has one too.", "Energies are from the valence-band top, and states are counted down to −17 eV. A shell may have gaps between its marks, so its centre is a mean and needn't be a level. Weight in a distant band can pull a mark far out, and the centre too.", "The shares of the highest filled and the lowest empty state are means over any states that are degenerate with them. Those within 0.3 eV can differ, since a flatter band nearby can outweigh that state.", "The rest of the states lies in shells that aren't named, such as most elements' outer s, or in no orbital, as between the atoms. Most metals' empty p shells aren't projected on, so their neighbours' counts and shares take in part of that weight.", "The empty d shell of Cs isn't projected on, so the other atoms' shares take in part of that weight.", "These states are calculated without spin–orbit coupling, which would split Cs 5p and I 5p.", "The remaining notes are on the crystal's structure and ground state.", "The gap of a halide in r²SCAN+rVV10 is typically 25 to 35% too narrow, by our tests.", "With spin–orbit coupling a gap in r²SCAN+rVV10 is usually too narrow, so it needn't be nearer the real one than the gap without."], "values": {"filled_shells": {"Cs 5p": {"electrons_per_atom": 6.0, "centre_eV": -7.8, "lower_mark_eV": -7.8, "upper_mark_eV": -7.7}, "I 5p": {"electrons_per_atom": 5.1, "centre_eV": -1.81, "lower_mark_eV": -4.2, "upper_mark_eV": -0.5}}, "shares_within_0.3_eV_of_the_valence_band_top_percent": {"I 5p": 99, "the rest": 1}, "shares_within_0.3_eV_of_the_conduction_band_bottom_percent": {"I 5p": 93, "the rest": 7}, "shares_of_the_highest_filled_state_percent": {"I 5p": 100}, "shares_of_the_lowest_empty_state_percent": {"I 5p": 94, "the rest": 6}}, "structure": {"cell": {"a": 7.32, "b": 9.735, "c": 15.593}, "sites": [["Cs", "4c", 0, 0.0398, 0.25], ["I", "4c", 0, 0.6521, 0.25], ["I", "8f", 0, 0.1682, 0.0157], ["I", "8f", 0, 0.4034, 0.1199]], "relaxed_in": "r²SCAN+rVV10", "starting_structure": "a calculated one from the Alexandria database"}, "ground_state": {"method": "r²SCAN+rVV10", "program": "our DFT code", "energy_above_hull_meV_per_atom": 35, "magnetic_order": "none"}, "notes_on_the_results": {"notes": ["The highest energy at which Cs 5p holds most of the states is −7.71 eV, and the next band begins 3.10 eV above that.", "The remaining notes are on the crystal's structure and ground state.", "The crystal's relaxation began in space group P2_1/m with 12 atoms in the primitive cell, and ended within 0.03 Å of the higher symmetry of space group Cmcm."]}, "run_times": {"this_property": ["Our DFT code, r²SCAN+rVV10 single point with density of states (12 atoms, 75 k-points, 400-point k-mesh for the density of states): 68 s on 16 vCPUs (Intel Xeon)."]}}